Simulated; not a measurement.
{"series": "Ions by the loss of I from CI2X, in the gas", "what_changes": "the ligand X", "about": "These values are gathered from the members' own records, and the series may have further members that aren't given here. A pair of members is compared in the methods that have both. The methods disagree on it if two put it in opposite orders, each by more than any stated margin, and it's otherwise too close to tell if one is within that margin. Signs are counted likewise. A percentage is null where the mean size is within the margin. Agreement between methods doesn't show that they're right.", "quantities": [{"quantity": "the threshold at 0 K of dissociative attachment, with the electron on what is lost, in eV", "methods_and_checks": ["A threshold is the least energy that an electron has to bring for the parts at rest, with no barrier or resonance calculated, and a negative one means that the step gives out energy. Single points in PySCF, in a triple-zeta basis with diffuse functions (quadruple zeta for CCSD(T)), on ωB97X-D3(BJ) structures, with a shared spin–orbit shift and, unless the value is vertical, zero-point energy. A member may never have been made. Each ion has the lowest form that any start reached. Other isomers weren't searched for, and may lie lower. Thresholds of attachment aren't checked against measurements."], "members": [{"member": "e⁻ + CHI2 → CHI + I⁻ (X = H)", "note": "The methods disagree on the spin of CHI: the triplet is lower in PBE0-D3(BJ) and r²SCAN-D4, by up to 0.25 eV. The relaxed CHI is taken as the singlet in every method. In the reference determinant of CCSD(T), CHI is a mixture of spins (⟨S²⟩ is 0.48, against 0.00 for a pure singlet), which makes CCSD(T) less sure.", "ωB97M-V": -0.52, "PBE0-D3(BJ)": -0.22, "r²SCAN-D4": -0.26, "B2GP-PLYP-D3(BJ)": -0.36, "CCSD(T)": -0.51}, {"member": "e⁻ + CFI2 → CFI + I⁻ (X = F)", "ωB97M-V": -1.59, "PBE0-D3(BJ)": -1.29, "r²SCAN-D4": -1.37, "B2GP-PLYP-D3(BJ)": -1.39, "CCSD(T)": -1.59}, {"member": "e⁻ + CClI2 → CClI + I⁻ (X = Cl)", "ωB97M-V": -1.21, "PBE0-D3(BJ)": -0.97, "r²SCAN-D4": -1.1, "B2GP-PLYP-D3(BJ)": -1.04, "CCSD(T)": -1.25}, {"member": "e⁻ + CBrI2 → CBrI + I⁻ (X = Br)", "ωB97M-V": -1.16, "PBE0-D3(BJ)": -0.94, "r²SCAN-D4": -1.09, "B2GP-PLYP-D3(BJ)": -1.0, "CCSD(T)": -1.2}, {"member": "e⁻ + CI3 → CI2 + I⁻ (X = I)", "ωB97M-V": -1.05, "PBE0-D3(BJ)": -0.88, "r²SCAN-D4": -1.05, "B2GP-PLYP-D3(BJ)": -0.92, "CCSD(T)": -1.13}], "agreement": {"margin": 0.05, "all methods": {"on_each_member's_sign": {"agree": 5, "disagree": 0}, "on_each_pair's_order": {"agree": 7, "disagree": 0, "too_close_to_tell": 3}}, "PBE0-D3(BJ) against ωB97M-V": {"on_each_member's_sign": {"agree": 5, "disagree": 0}, "on_each_pair's_order": {"agree": 9, "disagree": 0, "too_close_to_tell": 1}, "mean_difference": 0.246, "mean_absolute_difference_as_percent_of_the_mean_size": 22.2, "mean_absolute_difference_in_changes_between_members_as_percent_of_their_mean_size": 14.8}, "r²SCAN-D4 against ωB97M-V": {"on_each_member's_sign": {"agree": 5, "disagree": 0}, "on_each_pair's_order": {"agree": 7, "disagree": 0, "too_close_to_tell": 3}, "mean_difference": 0.132, "mean_absolute_difference_as_percent_of_the_mean_size": 11.9, "mean_absolute_difference_in_changes_between_members_as_percent_of_their_mean_size": 29.1}, "B2GP-PLYP-D3(BJ) against ωB97M-V": {"on_each_member's_sign": {"agree": 5, "disagree": 0}, "on_each_pair's_order": {"agree": 9, "disagree": 0, "too_close_to_tell": 1}, "mean_difference": 0.164, "mean_absolute_difference_as_percent_of_the_mean_size": 14.8, "mean_absolute_difference_in_changes_between_members_as_percent_of_their_mean_size": 6.5}, "CCSD(T) against ωB97M-V": {"on_each_member's_sign": {"agree": 5, "disagree": 0}, "on_each_pair's_order": {"agree": 9, "disagree": 0, "too_close_to_tell": 1}, "mean_difference": -0.03, "mean_absolute_difference_as_percent_of_the_mean_size": 3.1, "mean_absolute_difference_in_changes_between_members_as_percent_of_their_mean_size": 9.6}}}, {"quantity": "the threshold at 0 K of dissociative ionisation, in eV", "methods_and_checks": ["A threshold is the least energy that an electron has to bring for the parts at rest, with no barrier or resonance calculated, and a negative one means that the step gives out energy. Single points in PySCF, in a triple-zeta basis with diffuse functions (quadruple zeta for CCSD(T)), on ωB97X-D3(BJ) structures, with a shared spin–orbit shift and, unless the value is vertical, zero-point energy. A member may never have been made. Each ion has the lowest form that any start reached. Other isomers weren't searched for, and may lie lower. The check that follows covers only the members that are marked as within it. On 16 measured thresholds of dissociative ionisation (of halomethanes, three hydrides and three carbonyls), ωB97M-V is off by a mean of 0.25 eV (2.1%), which passes the limit of 3% that was set beforehand, as do its trends."], "members": [{"member": "e⁻ + CHI2 → CHI⁺ + I + 2 e⁻ (X = H)", "ωB97M-V": 11.04, "PBE0-D3(BJ)": 11.22, "r²SCAN-D4": 11.14, "B2GP-PLYP-D3(BJ)": 11.01, "CCSD(T)": 10.94}, {"member": "e⁻ + CFI2 → CFI⁺ + I + 2 e⁻ (X = F)", "ωB97M-V": 10.66, "PBE0-D3(BJ)": 10.83, "r²SCAN-D4": 10.75, "B2GP-PLYP-D3(BJ)": 10.7, "CCSD(T)": 10.66}, {"member": "e⁻ + CClI2 → CClI⁺ + I + 2 e⁻ (X = Cl)", "ωB97M-V": 10.3, "PBE0-D3(BJ)": 10.41, "r²SCAN-D4": 10.26, "B2GP-PLYP-D3(BJ)": 10.31, "CCSD(T)": 10.3}, {"member": "e⁻ + CBrI2 → CBrI⁺ + I + 2 e⁻ (X = Br)", "ωB97M-V": 10.23, "PBE0-D3(BJ)": 10.32, "r²SCAN-D4": 10.16, "B2GP-PLYP-D3(BJ)": 10.21, "CCSD(T)": 10.2}, {"member": "e⁻ + CI3 → CI2⁺ + I + 2 e⁻ (X = I)", "ωB97M-V": 10.06, "PBE0-D3(BJ)": 10.1, "r²SCAN-D4": 9.92, "B2GP-PLYP-D3(BJ)": 10.0, "CCSD(T)": 9.96}], "agreement": {"margin": 0.05, "all methods": {"on_each_member's_sign": {"agree": 5, "disagree": 0}, "on_each_pair's_order": {"agree": 10, "disagree": 0}}, "PBE0-D3(BJ) against ωB97M-V": {"on_each_member's_sign": {"agree": 5, "disagree": 0}, "on_each_pair's_order": {"agree": 10, "disagree": 0}, "mean_difference": 0.118, "mean_absolute_difference_as_percent_of_the_mean_size": 1.1, "mean_absolute_difference_in_changes_between_members_as_percent_of_their_mean_size": 15.1}, "r²SCAN-D4 against ωB97M-V": {"on_each_member's_sign": {"agree": 5, "disagree": 0}, "on_each_pair's_order": {"agree": 10, "disagree": 0}, "mean_difference": -0.012, "mean_absolute_difference_as_percent_of_the_mean_size": 0.8, "mean_absolute_difference_in_changes_between_members_as_percent_of_their_mean_size": 26.8}, "B2GP-PLYP-D3(BJ) against ωB97M-V": {"on_each_member's_sign": {"agree": 5, "disagree": 0}, "on_each_pair's_order": {"agree": 10, "disagree": 0}, "mean_difference": -0.012, "mean_absolute_difference_as_percent_of_the_mean_size": 0.3, "mean_absolute_difference_in_changes_between_members_as_percent_of_their_mean_size": 10.0}, "CCSD(T) against ωB97M-V": {"on_each_member's_sign": {"agree": 5, "disagree": 0}, "on_each_pair's_order": {"agree": 10, "disagree": 0}, "mean_difference": -0.046, "mean_absolute_difference_as_percent_of_the_mean_size": 0.4, "mean_absolute_difference_in_changes_between_members_as_percent_of_their_mean_size": 12.6}}}, {"quantity": "the threshold at 0 K of dissociative attachment, with the electron on what remains, in eV", "methods_and_checks": ["A threshold is the least energy that an electron has to bring for the parts at rest, with no barrier or resonance calculated, and a negative one means that the step gives out energy. Single points in PySCF, in a triple-zeta basis with diffuse functions (quadruple zeta for CCSD(T)), on ωB97X-D3(BJ) structures, with a shared spin–orbit shift and, unless the value is vertical, zero-point energy. A member may never have been made. Each ion has the lowest form that any start reached. Other isomers weren't searched for, and may lie lower. Thresholds of attachment aren't checked against measurements."], "members": [{"member": "e⁻ + CHI2 → CHI⁻ + I (X = H)", "ωB97M-V": 0.71, "PBE0-D3(BJ)": 0.91, "r²SCAN-D4": 0.81, "B2GP-PLYP-D3(BJ)": 0.84, "CCSD(T)": 0.72}, {"member": "e⁻ + CFI2 → CFI⁻ + I (X = F)", "ωB97M-V": -0.25, "PBE0-D3(BJ)": -0.01, "r²SCAN-D4": -0.12, "B2GP-PLYP-D3(BJ)": -0.11, "CCSD(T)": -0.19}, {"member": "e⁻ + CClI2 → CClI⁻ + I (X = Cl)", "ωB97M-V": -0.21, "PBE0-D3(BJ)": -0.05, "r²SCAN-D4": -0.22, "B2GP-PLYP-D3(BJ)": -0.1, "CCSD(T)": -0.24}, {"member": "e⁻ + CBrI2 → CBrI⁻ + I (X = Br)", "ωB97M-V": -0.3, "PBE0-D3(BJ)": -0.15, "r²SCAN-D4": -0.33, "B2GP-PLYP-D3(BJ)": -0.18, "CCSD(T)": -0.33}, {"member": "e⁻ + CI3 → CI2⁻ + I (X = I)", "ωB97M-V": -0.34, "PBE0-D3(BJ)": -0.22, "r²SCAN-D4": -0.4, "B2GP-PLYP-D3(BJ)": -0.21, "CCSD(T)": -0.38}], "agreement": {"margin": 0.05, "all methods": {"on_each_member's_sign": {"agree": 3, "disagree": 0, "too_close_to_tell": 2}, "on_each_pair's_order": {"agree": 7, "disagree": 0, "too_close_to_tell": 3}}, "PBE0-D3(BJ) against ωB97M-V": {"on_each_member's_sign": {"agree": 3, "disagree": 0, "too_close_to_tell": 2}, "on_each_pair's_order": {"agree": 7, "disagree": 0, "too_close_to_tell": 3}, "mean_difference": 0.174, "mean_absolute_difference_as_percent_of_the_mean_size": 48.1, "mean_absolute_difference_in_changes_between_members_as_percent_of_their_mean_size": 13.2}, "r²SCAN-D4 against ωB97M-V": {"on_each_member's_sign": {"agree": 5, "disagree": 0}, "on_each_pair's_order": {"agree": 7, "disagree": 0, "too_close_to_tell": 3}, "mean_difference": 0.026, "mean_absolute_difference_as_percent_of_the_mean_size": 18.2, "mean_absolute_difference_in_changes_between_members_as_percent_of_their_mean_size": 23.3}, "B2GP-PLYP-D3(BJ) against ωB97M-V": {"on_each_member's_sign": {"agree": 5, "disagree": 0}, "on_each_pair's_order": {"agree": 7, "disagree": 0, "too_close_to_tell": 3}, "mean_difference": 0.126, "mean_absolute_difference_as_percent_of_the_mean_size": 34.8, "mean_absolute_difference_in_changes_between_members_as_percent_of_their_mean_size": 3.2}, "CCSD(T) against ωB97M-V": {"on_each_member's_sign": {"agree": 5, "disagree": 0}, "on_each_pair's_order": {"agree": 7, "disagree": 0, "too_close_to_tell": 3}, "mean_difference": -0.006, "mean_absolute_difference_as_percent_of_the_mean_size": 9.4, "mean_absolute_difference_in_changes_between_members_as_percent_of_their_mean_size": 11.0}}}]}